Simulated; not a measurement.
{"material": "amorphous Co₆₄Ta₂₀Hf₁₆", "nominal_atomic_percent": {"Co": 64.0, "Hf": 16.0, "Ta": 20.0}, "how_its_cells_were_made": "The learned potential PET-OMat-S 1.0 cooled 4 melts of about 100 atoms (starting temperature 2200 to 2500 K) at 18 to 19 K/ps, with its pressure corrected to DFT's, to 45% of their starting temperature, and then to 300 K in a few ps. VASP, in r²SCAN at one k-point, with collinear spin from a ferromagnetic start, then relaxed each glass's atoms and volume at 0 K. So fast a quench leaves more disorder than a real glass has, and the composition may really crystallise or unmix.", "cell": "Number 4 of 4. One cell's values scatter about the glass's.", "atoms_in_the_cell": {"Co": 64, "Hf": 16, "Ta": 20}, "structure": {"method": "A learned potential's quench, relaxed in r²SCAN by VASP.", "cubic_cell_side_angstrom": 11.108, "positions_angstrom": {"Co": [[4.21, 11.07, 11.06], [10.4, 1.17, 2.77], [9.97, 1.25, 5.32], [2.0, 0.29, 3.4], [10.79, 10.54, 10.28], [8.15, 3.23, 10.99], [2.2, 9.19, 2.97], [8.92, 9.99, 6.69], [2.78, 6.21, 5.32], [7.77, 5.0, 4.44], [1.58, 1.13, 9.6], [7.52, 5.97, 6.91], [0.08, 9.6, 8.17], [10.59, 1.59, 0.27], [2.09, 6.19, 0.32], [8.63, 0.97, 10.2], [0.96, 1.77, 6.81], [10.88, 9.94, 3.1], [1.19, 7.95, 4.69], [4.27, 3.36, 5.7], [7.21, 11.07, 8.37], [3.25, 4.54, 3.65], [3.77, 2.39, 10.41], [3.29, 7.51, 9.38], [9.61, 5.88, 5.58], [3.8, 9.49, 7.42], [10.02, 8.13, 4.64], [6.79, 0.08, 2.44], [5.56, 1.61, 7.11], [1.91, 10.99, 7.68], [3.08, 1.45, 1.34], [0.47, 5.87, 4.28], [0.66, 5.78, 6.63], [10.56, 3.69, 3.93], [0.93, 3.68, 8.18], [2.41, 9.79, 9.66], [9.94, 3.49, 1.57], [5.85, 4.21, 10.81], [5.77, 3.6, 3.71], [6.7, 11.1, 11.04], [8.68, 8.42, 2.62], [10.12, 3.16, 9.53], [3.54, 2.24, 3.46], [7.29, 8.34, 7.74], [7.86, 1.11, 6.17], [3.2, 3.76, 1.17], [6.16, 9.28, 3.97], [9.51, 7.95, 0.35], [4.61, 8.0, 2.61], [7.48, 4.29, 1.98], [8.62, 6.94, 9.28], [5.04, 7.14, 0.01], [8.01, 2.26, 8.22], [6.21, 6.58, 9.26], [2.63, 6.79, 3.0], [8.34, 1.57, 1.43], [0.87, 1.85, 4.47], [1.14, 2.4, 2.16], [3.04, 5.2, 7.41], [10.21, 5.38, 8.3], [6.73, 6.83, 2.89], [5.29, 4.44, 7.87], [4.12, 0.38, 8.66], [1.3, 5.82, 9.08]], "Hf": [[7.49, 6.33, 0.41], [5.7, 2.26, 1.49], [10.33, 5.49, 10.98], [10.11, 0.79, 8.1], [9.8, 3.51, 6.54], [4.93, 7.13, 7.3], [5.25, 5.82, 4.77], [3.29, 0.72, 5.71], [1.85, 7.95, 7.29], [0.4, 10.25, 5.57], [7.77, 4.56, 8.94], [3.72, 8.72, 4.93], [8.49, 10.51, 4.19], [1.29, 10.83, 1.0], [4.78, 5.48, 1.81], [5.43, 9.27, 9.51]], "Ta": [[3.74, 5.02, 9.88], [0.3, 7.78, 1.98], [3.14, 8.49, 0.7], [9.28, 10.37, 1.17], [1.33, 3.31, 10.75], [6.48, 9.0, 1.32], [6.05, 10.09, 6.41], [1.81, 3.75, 5.54], [3.25, 2.65, 8.05], [4.28, 10.67, 2.53], [0.54, 8.07, 10.11], [8.69, 9.41, 9.51], [7.65, 7.71, 5.18], [5.87, 1.22, 4.47], [5.99, 1.95, 9.59], [9.9, 7.74, 7.26], [6.79, 3.51, 6.14], [9.37, 5.94, 2.85], [1.09, 4.89, 2.15], [8.29, 2.59, 3.7]]}}, "density": {"method": "The volume that VASP's r²SCAN gave after the learned potential's quench.", "known_error": "Against 31 measured amorphous metals it was 3% high on average, and its root-mean-square error in a change was 9%.", "g_per_cm3": 12.4}}